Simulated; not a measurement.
{"series": "Splitting the dimer of MO2Cl2, in the gas", "what_changes": "the central atom, M", "about": "These values are gathered from the members' own records, and the series may have further members that aren't given here. A pair of members is compared in the methods that have both. The methods disagree on it if two put it in opposite orders, each by more than any stated margin, and it's otherwise too close to tell if one is within that margin. Signs are counted likewise. A percentage is null where the mean size is within the margin. Agreement between methods doesn't show that they're right.", "quantities": [{"quantity": "the reaction's enthalpy at 298 K, in kJ/mol", "methods_and_checks": ["Single points, in Gaussian bases, on PBE0-D3(BJ) structures, with shared vibrational and spin–orbit terms. CCSD(T) is in a triple-zeta basis, with MP2's correction to quadruple zeta. A member may never have been made. The check that follows covers only the members that are marked as within it. On 20 measured enthalpies of splitting dimers (halides of Li, Na, K, Al, Ga, In, Sn and Fe, and Al2Me6), ωB97M-V is off by a mean of 5 kJ/mol (3.1%), and passes the marks that were set beforehand."], "members": [{"member": "CrO2Cl2", "note": "The lowest dimer found is a loose pair, with no bonded bridge. The DFT code warned of CrO2Cl2 in CCSD(T) (failed full ci check), so that method's value is less sure.", "ωB97M-V": 5.6, "PBE0-D3(BJ)": 8.3, "r²SCAN-D4": 7.3, "ωB97M(2)": 9.6, "CCSD(T)": 11.3}, {"member": "MoO2Cl2", "note": "The lowest dimer found is a loose pair, with no bonded bridge.", "ωB97M-V": 23.1, "PBE0-D3(BJ)": 23.9, "r²SCAN-D4": 24.9, "ωB97M(2)": 24.6, "CCSD(T)": 26.9}, {"member": "WO2Cl2", "note": "The dimer is bridged by 2 O.", "ωB97M-V": 60.2, "PBE0-D3(BJ)": 66.0, "r²SCAN-D4": 69.0, "ωB97M(2)": 48.8, "CCSD(T)": 48.0}], "agreement": {"margin": 4.0, "all methods": {"on_each_member's_sign": {"agree": 3, "disagree": 0}, "on_each_pair's_order": {"agree": 3, "disagree": 0}}, "PBE0-D3(BJ) against ωB97M-V": {"on_each_member's_sign": {"agree": 3, "disagree": 0}, "on_each_pair's_order": {"agree": 3, "disagree": 0}, "mean_difference": 3.1, "mean_absolute_difference_as_percent_of_the_mean_size": 10.5, "mean_absolute_difference_in_changes_between_members_as_percent_of_their_mean_size": 9.2}, "r²SCAN-D4 against ωB97M-V": {"on_each_member's_sign": {"agree": 3, "disagree": 0}, "on_each_pair's_order": {"agree": 3, "disagree": 0}, "mean_difference": 4.1, "mean_absolute_difference_as_percent_of_the_mean_size": 13.8, "mean_absolute_difference_in_changes_between_members_as_percent_of_their_mean_size": 13.0}, "ωB97M(2) against ωB97M-V": {"on_each_member's_sign": {"agree": 3, "disagree": 0}, "on_each_pair's_order": {"agree": 3, "disagree": 0}, "mean_difference": -1.97, "mean_absolute_difference_as_percent_of_the_mean_size": 19.0, "mean_absolute_difference_in_changes_between_members_as_percent_of_their_mean_size": 28.2}, "CCSD(T) against ωB97M-V": {"on_each_member's_sign": {"agree": 3, "disagree": 0}, "on_each_pair's_order": {"agree": 3, "disagree": 0}, "mean_difference": -0.9, "mean_absolute_difference_as_percent_of_the_mean_size": 24.4, "mean_absolute_difference_in_changes_between_members_as_percent_of_their_mean_size": 32.8}}}]}